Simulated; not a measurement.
{"formula": "Mn3Fe2O8", "space_group": "Pmn2_1", "property": "relaxed structure and formation energy", "method": {"name": "r²SCAN+U (U = 1.7 eV on Mn and 2.5 eV on Fe)", "program": "dft", "known_error": "On oxides and halides with a U in our tests, it missed measured formation enthalpies by 0.03 eV per atom and volumes by 1% on average. Its competing phases and elements may have used any of our builds. Put on one zero, their energies agreed within 0.13 meV per atom in nine of ten, but about one magnetic run in fifty ended in another state."}, "notes": ["A learned potential took the relaxation's first steps, and DFT finished it. No distortion of lower symmetry was looked for, except any that an order of spins or orbitals brings, so the crystal may be unstable against one.", "The hull is built from a list of measured and predicted phases of these elements, in the same method. Most of those were relaxed by a learned potential and then loosely by DFT, which in a few left the potential's cell as it was.", "The energies of the metals with a U, and of O₂, F₂ and Cl₂, each have a shift that is fitted to measured formation enthalpies.", "A label such as Mn1 counts that element's sites, in the structure's order.", "The formation energy is relative to Mn's fitted energy, Fe's fitted energy and O₂'s fitted energy.", "Our list of phases has no other structure of this formula, so none was compared.", "In our tests on oxides, the gap in r²SCAN with a U missed measured ones by 0.5 eV on average, and was about as often too wide as too narrow.", "r²SCAN+U can choose the wrong magnetic order, or give one to a crystal that really has none."], "caution": "Some of these results are doubtful; see the notes after them.", "values": {"formation_energy_eV_per_atom": -1.82, "energy_above_hull_meV_per_atom": 35, "band_gap_eV": 0.1, "gap_is_direct": false, "least_direct_gap_eV": 0.2, "density_g_per_cm3": 4.97, "volume_Å3_per_atom": 10.4, "magnetic_order": "ferrimagnetic", "kind_of_order_is_decided_in_this_method": true, "net_moment_μB_per_formula_unit": 1.0, "dimensions_of_bonding": 3, "is_polar": true, "nearest_neighbours_Å": {"Mn–O": 1.88, "Fe–O": 1.9}, "neighbours": {"Mn1": "6 O at 1.91 to 2.17 Å [MnO₆ octahedron, uneven bonds, angles 83 to 99°]", "Mn2": "6 O at 1.88 to 2.02 Å [MnO₆ octahedron, angles 82 to 97°]", "Fe1": "4 O (2 at 1.90 and 2 at 1.91 Å) [FeO₄ tetrahedron, angles 103 to 114°]", "Fe2": "6 O at 1.93 to 2.25 Å [FeO₆ octahedron, uneven bonds, angles 71 to 100°]", "O1, O2 and O6": "2 Mn at 1.88 to 1.96 Å and 1 Fe at 1.90 to 2.04 Å", "O3": "3 Mn (2 at 1.94 and 1 at 2.17 Å) and 1 Fe at 2.09 Å", "O4": "1 Fe at 1.90 Å and 3 Mn (2 at 1.96 and 1 at 2.14 Å)", "O5": "2 Fe at 1.91 and 2.25 Å and 2 Mn at 1.95 and 2.02 Å"}, "shortest_distances_of_other_pairs_Å": {"Mn–Mn": 2.79, "Mn–Fe": 3.16, "Fe–Fe": 3.53}, "lowest_mixture_of_other_formulas": [{"formula": "Mn5O8", "space_group": "C2/m", "share_of_atoms": 0.5, "formation_energy_eV_per_atom": -1.976, "structure_is_from": "the Materials Project"}, {"formula": "Fe2O3", "space_group": "R-3c", "share_of_atoms": 0.385, "formation_energy_eV_per_atom": -1.703, "structure_is_from": "the Materials Project"}, {"formula": "MnO2", "space_group": "P4_2/mnm", "share_of_atoms": 0.115, "formation_energy_eV_per_atom": -1.836, "structure_is_from": "the Materials Project"}], "energy_above_that_mixture_meV_per_atom": 35}, "structure": {"cell": {"a": 5.728, "b": 5.139, "c": 9.188}, "sites": [["Mn", "2a", 0, 0.1849, 0], ["Mn", "4b", 0.2434, 0.3213, 0.4947], ["Fe", "2a", 0, 0.8067, 0.6736], ["Fe", "2a", 0, 0.8149, 0.2889], ["O", "2a", 0, 0.1727, 0.3852], ["O", "2a", 0, 0.4534, 0.6119], ["O", "2a", 0, 0.5552, 0.1132], ["O", "2a", 0, 0.8276, 0.8798], ["O", "4b", 0.2285, 1.0022, 0.1192], ["O", "4b", 0.2442, 0.3454, 0.8913]], "relaxed_in": "r²SCAN+U (U = 1.7 eV on Mn and 2.5 eV on Fe)", "before_relaxation": {"source": "a guess, made by putting other elements into another crystal's structure, and relaxing or resizing it with learned potentials", "space_group": "Pmn2_1", "cell": {"a": 5.714, "b": 5.12, "c": 9.092}, "sites": [["Mn", "2a", 0, 0.1805, 0], ["Mn", "4b", 0.2432, 0.3263, 0.4944], ["Fe", "2a", 0, 0.8101, 0.6678], ["Fe", "2a", 0, 0.8199, 0.284], ["O", "2a", 0, 0.1686, 0.3858], ["O", "2a", 0, 0.4506, 0.6138], ["O", "2a", 0, 0.5485, 0.1132], ["O", "2a", 0, 0.8182, 0.8803], ["O", "4b", 0.2282, 0.9851, 0.1191], ["O", "4b", 0.2496, 0.3502, 0.8955]]}}, "notes_on_the_results": {"notes": ["Through its 6 O, Mn1 shares edges with 4 Mn and 1 Fe, and corners with 6 Fe. Through its 6 O, Mn2 shares edges with 4 Mn and 1 Fe, and corners with 5 Fe. Through its 4 O, Fe1 shares corners with 9 Mn and 2 Fe (Fe–O–Fe 121°). Through its 6 O, Fe2 shares edges with 3 Mn, and corners with 7 Mn and 2 Fe (Fe–O–Fe 121°).", "The relaxed crystal is itself among the listed phases, one built by analogy with a form of Co₂Mn₃O₈.", "Occupations of the d shells' natural orbitals, out of 1 for each spin, with U = 2.5 eV on Fe and 1.7 eV on Mn: Mn1, majority 0.99 × 3, 0.96, 0.45 and minority 0.26, 0.16, 0.10, 0.06 × 2; Mn2, majority 0.99 × 3, 0.71, 0.47 and minority 0.30, 0.24, 0.11, 0.10 × 2; Fe1, majority 1.00 × 2, 0.99 × 3 and minority 0.30, 0.20, 0.17, 0.16, 0.09; Fe2, majority 1.00 × 3, 0.99 × 2 and minority 0.28, 0.21, 0.18, 0.11, 0.08.", "The electrons with a U may settle in several states, and this is the lowest that a search found in this cell.", "The band gap is indirect, from the zone-boundary point k = (0.5, 0.5, 0.5) to Γ. Both edges of the gap belong to the majority spin. The least direct gap within one spin lies at Γ. Here k is in the reciprocal axes of the conventional cell."]}, "run_times": {"relaxation_and_ground_state": ["The learned potential PET-OMat, first guess at the structure, which DFT may not use (26 atoms): 11 s on 4 vCPUs (AMD EPYC).", "r²SCAN+U single point, 5 runs (26 atoms, spin-polarised): from 23 s (24 k-points, light settings) to 76 s (36 k-points) on 4 vCPUs, summing to 3.9 min.", "r²SCAN+U single point, 92 runs (spin-polarised): from 19 s to 2.2 min (both of those: 26 atoms, 108 k-points, light settings) on 16 vCPUs, summing to 66 min.", "r²SCAN+U search for the lowest filling of the orbitals, 2 runs (26 atoms, 12 k-points, spin-polarised, light settings): 31 s to 6.5 min each on 4 vCPUs.", "r²SCAN+U relaxation, 7 runs (26 atoms, 150 k-points, spin-polarised): from 70 s to 3.9 min (both of those: 8 steps) on 16 vCPUs, summing to 16 min.", "r²SCAN+U single point with band energies, 3 runs (26 atoms, 150 k-points, spin-polarised): from 27 s (bands at 8 k-points) to 65 s (bands at 121 k-points) on 16 vCPUs, summing to 2.1 min.", "Together these used 23 vCPU-hours."]}}